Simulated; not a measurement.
{"formula": "TaS2", "space_group": "R-3m", "property": "electron–phonon coupling and superconductivity", "method": {"name": "An attempt at harmonic phonons and their coupling to the electrons by linear response in PBEsol, with spin–orbit coupling", "program": "dft", "known_error": "In our tests on 11 heavy superconductors it gave 0.4 to 3.4 times the measured transition temperatures, and typically 0.8 times."}, "notes": ["The second relaxation and the linear response have no dispersion forces.", "The second relaxation has no spin–orbit coupling.", "It's in PBEsol since the DFT code's linear response in r²SCAN doesn't take spin–orbit coupling."], "values": {"electron_phonon_coupling_lambda": null, "superconducting_temperature_K": null}, "structure": {"cell": {"a": 3.365, "c": 36.176}, "sites": [["Ta", "6c", 0, 0, 0.0824], ["S", "6c", 0, 0, 0.2089], ["S", "6c", 0, 0, 0.3738]], "relaxed_in": "r²SCAN+rVV10", "starting_structure": "a calculated one from the Materials Project"}, "ground_state": {"method": "r²SCAN+rVV10", "program": "dft", "energy_above_hull_meV_per_atom": 26, "magnetic_order": "none"}, "notes_on_the_results": {"notes": ["No value is given. In PBEsol it has an imaginary harmonic phonon, of 6.3i meV at q = (0.25, 0, 1) in the reciprocal axes of the cell that is given. The crystal may distort, or be held by its atoms' own motion, or the functional may be wrong. In that phonon, Ta has 65% of the atoms' mean square displacement and S 35%. That displacement is 71% in the plane of a and b and 29% along c. Of the mean square motion between Ta and its nearest neighbours (S), 9% is along the bonds and the rest across them. The run stops at the first phonon past about 2.5i meV, so any that it hadn't reached may be more strongly imaginary. For the linear response, the crystal was first relaxed again in PBEsol, where its volume is 2.3% smaller.", "The remaining notes are on the crystal's structure and ground state.", "The crystal lies 26 meV per atom above another structure of this formula, a measured one (COD 9007815) in space group P6_3/mmc."]}, "run_times": {"this_property": ["PBEsol single point (6 atoms, 100 k-points): 4 s on 4 vCPUs (AMD EPYC).", "PBEsol relaxation (6 atoms, 361 k-points, 8 steps): 12 s on 4 vCPUs (AMD EPYC).", "PBEsol relaxation (6 atoms, 1,024 k-points, 6 steps): 8 s on 16 vCPUs (AMD EPYC).", "PBEsol+SOC DFPT electron–phonon coupling with its ground state, Boltzmann resistivity and Eliashberg equations, stopped early after an imaginary phonon (6 atoms, 432 k-points, 16-point q-mesh): 12 min on 60 vCPUs (Intel Xeon).", "Together these used 12 vCPU-hours."]}}